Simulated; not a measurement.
{"conductor": "W (bcc)", "space_group": "Im-3m (229)", "shape": "a free-standing (110) film", "atoms_in_the_bare_cut's_repeat": "W5", "cover_on_the_upper_face": "Cl", "nominal_thickness_nm_at_r²SCAN's_lattice": 1.12, "series": ["The (110) films of W (bcc), with Cl on the upper face", "Covers on the 1.12 nm (110) film of W (bcc)"], "about": "The ballistic conductance counts the channels that are open along the current, with the atoms at rest. It's the most that this perfect periodic structure could pass, with ideal contacts, and isn't a resistivity: a real line conducts far less once it's longer than a mean free path, and roughness can scatter its surface's states most.", "method": "Plane-wave PAW DFT in VASP, in r²SCAN, PBEsol, RPBE and PBEsol+SOC, at 450 eV, with the datasets Cl and W_sv, about 13 Å of vacuum and no dipole correction. The structure is r²SCAN's, and in PBEsol and RPBE it's scaled evenly to that method's own bulk volume, without being relaxed again. PBEsol+SOC adds spin–orbit coupling to PBEsol's converged potential, without further self-consistency. The self-consistent run, which gives the work function, has a Gaussian smearing of 0.06 eV, and k-points that span 60 Å or more. In its fixed potential we took the bands and their slopes at 165 k-points in r²SCAN. Our own script then continued each level linearly across its cell of that mesh, found the chemical potential at 300 K, and averaged the number of open channels over the electrons' energies. The bulk's values are calculated likewise, along the same direction. The nominal thickness is that of a layer that holds the conductor's atoms at the bulk's mean volume for an atom. The adsorption energy is over the bare film and half of a molecule of Cl2, at 0 K and with no zero-point energy, so a negative one binds. 1 fΩ m² is 10⁻¹⁵ Ω m², and one quantum is 77.5 µS.", "structure_found_by": "It's a flat cut through the crystal. It keeps r²SCAN's bulk lattice along its plane, in the shortest repeat. PBEsol relaxed all its atoms, both as cut and from a shaken start with no symmetry. The shaken one ended no lower, to within 4 meV, so r²SCAN then relaxed the other. Longer repeats and other packings weren't searched, so it needn't be the lowest form, and a real film might reconstruct or break up. One Cl atom in each 2 of those repeats was then set on the upper face at 6 places in turn, and the whole film was shaken and relaxed in PBEsol. Those ended up to 0.53 eV apart, and r²SCAN relaxed the lowest, in any symmetry that it nearly had and that cost it no energy. Other coverages, other orders and starts beneath the face weren't tried. The cover has one atom in every 2 repeats of the bare film, or 7.0 per nm². It's perfectly ordered, so it changes the bands but scatters nothing. Its atoms lie 3.2 Å apart, in rows that are 4.5 Å apart and run at 55° to [1-1-1] and 0° to [001]. r²SCAN's relaxation has 0.1 eV of smearing, and k-points that span 40 Å or more. With those it also tried a start with parallel moments and one with mixed signs. No moment of 0.1 μB stayed that lowers the cell by 3 meV, so the final runs start with no spin.", "tests": "Our sums gave free electrons' exact conductance within 1% in one, two and three dimensions, but they can miscount at a node or a small gap, usually upwards, unless the mesh there is very fine. Several metals' bulk conductances are within about 1% of those that a second code, our DFT code, gave by another method, and CoSi's and CuAl2's within 3%. A finer mesh moved most tested bulks' by at most about 1%. In seven films, of Cu, Ru, Mo, NiAl, MoP, CoSi and NbAs, a cutoff of 600 eV, 5 Å more vacuum, denser k-points or a finer mesh for the bands moved r²SCAN's conductance by at most 1.1%, its excess energy by 0.4% and its work function by 0.03 eV (0.7%). ", "lab_check": "The conductance hasn't been checked against measurements. The work functions missed our check, on 24 clean faces of ten elements, in films of 1.5 nm or more, against Derry, Kern and Worth's recommended values (as arXiv:1902.07811 quotes them). On average r²SCAN's were 0.28 eV (5.9%) off, PBEsol's 0.20 eV (4.2%) and RPBE's 0.41 eV (8.7%), mostly too low, where our mark was 5%. Their changes between faces were 38 to 43% off, against a mark of 35%, though about 89% had the right sign.", "results": {"r²SCAN": {"ballistic_conductance_along": {"[1-1-1]": {"in_quanta_of_2e2_over_h_per_nm_of_width": 12.4, "per_area_of_the_cross_section_per_fOhm_m2": 0.858, "the_bulk's_per_fOhm_m2": 0.834, "over_the_bulk's": 1.03, "over_the_bare_film's": 0.757, "quanta_with_the_chemical_potential_shifted_by_eV": {"-0.2": 12.8, "-0.1": 13.1, "+0.1": 12.3, "+0.2": 13.4}, "conductivity_over_the_bulk's_if_all_states_had_one_lifetime": 0.685}, "[001]": {"in_quanta_of_2e2_over_h_per_nm_of_width": 11.7, "per_area_of_the_cross_section_per_fOhm_m2": 0.805, "the_bulk's_per_fOhm_m2": 0.875, "over_the_bulk's": 0.92, "over_the_bare_film's": 0.66, "quanta_with_the_chemical_potential_shifted_by_eV": {"-0.2": 12.1, "-0.1": 12.0, "+0.1": 11.9, "+0.2": 12.9}, "conductivity_over_the_bulk's_if_all_states_had_one_lifetime": 0.619}}, "density_of_states_at_the_chemical_potential_per_eV_and_atom_of_the_conductor": 0.573, "the_bulk's_density_of_states": 0.37, "mean_of_the_two_faces'_work_functions_eV": 4.62, "adsorption_energy_eV_per_atom": -2.68}, "PBEsol": {"lengths_scaled_by": 0.9949, "ballistic_conductance_along": {"[1-1-1]": {"in_quanta_of_2e2_over_h_per_nm_of_width": 12.8, "per_area_of_the_cross_section_per_fOhm_m2": 0.89, "the_bulk's_per_fOhm_m2": 0.953, "over_the_bulk's": 0.933, "over_the_bare_film's": 0.725, "quanta_with_the_chemical_potential_shifted_by_eV": {"-0.2": 13.4, "-0.1": 13.4, "+0.1": 13.1, "+0.2": 14.9}, "conductivity_over_the_bulk's_if_all_states_had_one_lifetime": 0.628}, "[001]": {"in_quanta_of_2e2_over_h_per_nm_of_width": 12.1, "per_area_of_the_cross_section_per_fOhm_m2": 0.837, "the_bulk's_per_fOhm_m2": 0.989, "over_the_bulk's": 0.846, "over_the_bare_film's": 0.652, "quanta_with_the_chemical_potential_shifted_by_eV": {"-0.2": 12.8, "-0.1": 12.1, "+0.1": 12.7, "+0.2": 14.3}, "conductivity_over_the_bulk's_if_all_states_had_one_lifetime": 0.587}}, "density_of_states_at_the_chemical_potential_per_eV_and_atom_of_the_conductor": 0.643, "the_bulk's_density_of_states": 0.442, "mean_of_the_two_faces'_work_functions_eV": 4.62, "adsorption_energy_eV_per_atom": -2.66}, "RPBE": {"lengths_scaled_by": 1.008, "ballistic_conductance_along": {"[1-1-1]": {"in_quanta_of_2e2_over_h_per_nm_of_width": 12.2, "per_area_of_the_cross_section_per_fOhm_m2": 0.835, "the_bulk's_per_fOhm_m2": 0.862, "over_the_bulk's": 0.968, "over_the_bare_film's": 0.724, "quanta_with_the_chemical_potential_shifted_by_eV": {"-0.2": 12.8, "-0.1": 12.8, "+0.1": 12.5, "+0.2": 13.8}, "conductivity_over_the_bulk's_if_all_states_had_one_lifetime": 0.642}, "[001]": {"in_quanta_of_2e2_over_h_per_nm_of_width": 11.6, "per_area_of_the_cross_section_per_fOhm_m2": 0.796, "the_bulk's_per_fOhm_m2": 0.901, "over_the_bulk's": 0.884, "over_the_bare_film's": 0.663, "quanta_with_the_chemical_potential_shifted_by_eV": {"-0.2": 12.1, "-0.1": 11.9, "+0.1": 12.1, "+0.2": 14.0}, "conductivity_over_the_bulk's_if_all_states_had_one_lifetime": 0.603}}, "density_of_states_at_the_chemical_potential_per_eV_and_atom_of_the_conductor": 0.653, "the_bulk's_density_of_states": 0.428, "mean_of_the_two_faces'_work_functions_eV": 4.46, "adsorption_energy_eV_per_atom": -2.16}, "PBEsol+SOC": {"lengths_scaled_by": 0.9949, "ballistic_conductance_along": {"[1-1-1]": {"in_quanta_of_2e2_over_h_per_nm_of_width": 11.6, "per_area_of_the_cross_section_per_fOhm_m2": 0.803, "the_bulk's_per_fOhm_m2": 0.869, "over_the_bulk's": 0.924, "over_the_bare_film's": 0.716, "quanta_with_the_chemical_potential_shifted_by_eV": {"-0.2": 11.7, "-0.1": 11.9, "+0.1": 11.9, "+0.2": 13.0}, "conductivity_over_the_bulk's_if_all_states_had_one_lifetime": 0.612}, "[001]": {"in_quanta_of_2e2_over_h_per_nm_of_width": 10.9, "per_area_of_the_cross_section_per_fOhm_m2": 0.754, "the_bulk's_per_fOhm_m2": 0.89, "over_the_bulk's": 0.847, "over_the_bare_film's": 0.672, "quanta_with_the_chemical_potential_shifted_by_eV": {"-0.2": 11.2, "-0.1": 11.2, "+0.1": 11.9, "+0.2": 12.9}, "conductivity_over_the_bulk's_if_all_states_had_one_lifetime": 0.613}}, "density_of_states_at_the_chemical_potential_per_eV_and_atom_of_the_conductor": 0.593, "the_bulk's_density_of_states": 0.411}}, "agreement_on_the_conductance_per_area": {"[1-1-1]": {"range_across_methods_as_percent_of_their_mean": 10, "it_is": "within 3% of the bulk's in at least one method"}, "[001]": {"range_across_methods_as_percent_of_their_mean": 10, "it_is": "below the bulk's in every method"}}, "inside_the_film": {"about": "In r²SCAN. The shares of the conductance along [1-1-1] weigh each state by its projections on the atoms' spheres, which favour d orbitals.", "layers": 5, "spacings_of_the_top_layers_in_the_bulk_and_here_A": [[2.244, 2.182], [2.244, 2.25], [2.244, 2.251]], "the_cover": {"atoms_per_nm2": 7.0, "height_over_the_conductor's_highest_atom_A": 1.89, "bonds_within_1.25_times_its_shortest_A": {"W": [2.46, 2.64, 2.64]}, "percent_of_the_conductance": 1.9}, "percent_of_the_conductance_by_layer_from_the_top": [["W2", 24.6], ["W2", 13.7], ["W2", 14.3], ["W2", 14.1], ["W2", 31.5]]}, "structure_in_r²SCAN": {"repeat_A": [[1.8318, 2.5906, 0.0], [-3.6636, 2.5906, 0.0]], "currents'_directions": {"[1-1-1]": [1.0, 0.0, 0.0], "[001]": [0.577, 0.816, 0.0]}, "atoms_A": [["W", 0.034, -0.033, 7.561], ["W", 0.948, 1.264, 9.714], ["W", 0.036, -0.034, 11.98], ["W", 0.97, 1.248, 14.213], ["W", 0.13, -0.101, 16.445], ["W", -0.886, 2.56, 7.552], ["W", 0.032, 3.854, 9.725], ["W", -0.877, 2.554, 11.962], ["W", 0.048, 3.843, 14.228], ["W", -0.901, 2.571, 16.359], ["Cl", 0.29, 1.729, 18.335]]}, "notes_on_the_results": {"doubts": ["Cl atoms this close in their rows probably repel one another, so they bind more weakly than in a sparser cover, and their overlap may be much of the change in conductance."]}, "run_times": ["r²SCAN relaxation of a bulk crystal, in VASP, 2 runs (1 atoms): 13 to 32 s each on 16 vCPUs (AMD EPYC, Intel Xeon).", "r²SCAN bands of a bulk crystal, in VASP (1 atoms): 272 s on 16 vCPUs (AMD EPYC).", "PBEsol relaxation of a bulk crystal, in VASP, 2 runs (1 atoms): 5 to 12 s each on 16 vCPUs (AMD EPYC).", "PBEsol bands of a bulk crystal, in VASP (1 atoms): 67 s on 16 vCPUs (Intel Xeon).", "RPBE relaxation of a bulk crystal, in VASP, 2 runs (1 atoms): 11 to 16 s each on 16 vCPUs (AMD EPYC, Intel Xeon).", "RPBE bands of a bulk crystal, in VASP (1 atoms): 48 s on 16 vCPUs (Intel Xeon).", "PBEsol bands with spin–orbit coupling of a bulk crystal, in VASP (1 atoms): 193 s on 16 vCPUs (Intel Xeon).", "PBEsol relaxation of a film, in VASP, 9 runs (5 to 11 atoms): 85 to 1,536 s each on 16 vCPUs (AMD EPYC, Intel Xeon).", "r²SCAN relaxation of a film, in VASP, 2 runs (5 to 11 atoms): 196 to 1,263 s each on 16 vCPUs (AMD EPYC).", "r²SCAN single point of a film, in VASP, 5 runs (5 to 11 atoms): 135 to 1,177 s each on 16 vCPUs (AMD EPYC, Intel Xeon).", "r²SCAN bands of a film, in VASP, 2 runs (5 to 11 atoms): 1,572 to 1,746 s each on 16 vCPUs (AMD EPYC, Intel Xeon).", "r²SCAN single point of a bulk crystal, in VASP (1 atoms): 51 s on 16 vCPUs (Intel Xeon).", "PBEsol bands of a film, in VASP, 2 runs (5 to 11 atoms): 620 to 864 s each on 16 vCPUs (AMD EPYC).", "PBEsol single point of a bulk crystal, in VASP (1 atoms): 38 s on 16 vCPUs (Intel Xeon).", "RPBE bands of a film, in VASP, 2 runs (5 to 11 atoms): 706 to 909 s each on 16 vCPUs (AMD EPYC).", "RPBE single point of a bulk crystal, in VASP (1 atoms): 40 s on 16 vCPUs (Intel Xeon).", "PBEsol bands with spin–orbit coupling of a film, in VASP, 2 runs (5 to 11 atoms): 2,676 to 3,173 s each on 16 vCPUs (AMD EPYC, Intel Xeon).", "r²SCAN relaxation of a molecule, in VASP, 2 runs (2 atoms): 20 to 36 s each on 16 vCPUs (Intel Xeon).", "r²SCAN single point of a molecule, in VASP (2 atoms): 18 s on 16 vCPUs (AMD EPYC).", "PBEsol single point of a film, in VASP (5 atoms): 66 s on 16 vCPUs (Intel Xeon).", "PBEsol relaxation of a molecule, in VASP, 2 runs (2 atoms): 10 to 11 s each on 16 vCPUs (Intel Xeon).", "PBEsol single point of a molecule, in VASP (2 atoms): 6 s on 16 vCPUs (Intel Xeon).", "RPBE single point of a film, in VASP (5 atoms): 89 s on 16 vCPUs (AMD EPYC).", "RPBE relaxation of a molecule, in VASP, 2 runs (2 atoms): 8 to 14 s each on 16 vCPUs (AMD EPYC).", "RPBE single point of a molecule, in VASP (2 atoms): 9 s on 16 vCPUs (AMD EPYC)."]}